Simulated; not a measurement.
{"formula": "Bi2Sn2Se5", "space_group": "P-3m1", "property": "electric field gradients and quadrupole couplings", "method": {"name": "r²SCAN+rVV10", "program": "dft", "known_error": "In our tests on 74 crystals, 83 quadrupole couplings of various elements lay typically 10% from the measured ones, and within 25% four times in five, though small ones can be far off."}, "notes": ["The gradients are for atoms at rest. Vzz is the tensor's principal value of largest size. A coupling is the size of eQVzz/h, for the isotope's tabulated quadrupole moment Q (Stone, IAEA, INDC(NDS)-0833, 2021, and for Bi arXiv:2503.19488). A site's number counts its element's sites in the structure's order. The gradients are calculated with harder PAW data than usual, which can change the gradients at elements other than Bi by about a tenth.", "Spin–orbit coupling is left out, which can move the gradients at and beside Bi and Sn. In our tests it moved some heavy elements' by next to nothing, and Bi's in Bi₂Se₃ by over half.", "The remaining notes are on the crystal's structure and ground state.", "Without spin–orbit coupling, the gap in r²SCAN+rVV10 of a compound of Pb, Bi or Po can be far wider than the real one, as it is in PbTe and Bi₂Te₃.", "With spin–orbit coupling a gap in r²SCAN+rVV10 is usually too narrow, so it needn't be nearer the real one than the gap without."], "structure": {"cell": {"a": 4.182, "c": 16.697}, "sites": [["Bi", "2c", 0, 0, 0.3261], ["Sn", "2d", "1/3", "2/3", 0.1061], ["Se", "1a", 0, 0, 0], ["Se", "2d", "1/3", "2/3", 0.4173], ["Se", "2d", "1/3", "2/3", 0.7904]], "relaxed_in": "r²SCAN+rVV10", "starting_structure": "a calculated one, made by putting other elements into a structure from the Materials Project or the Crystallography Open Database and relaxing it with the learned potential PET-OMat"}, "values": {"sites": {"Bi": {"Vzz_1e21_V_per_m2": -1.16, "asymmetry": 0.0, "Vzz_axis": "along c", "isotope": "209Bi", "quadrupole_coupling_size_MHz": 11.9, "highest_NQR_line_MHz": 1.98}, "Sn": {"Vzz_1e21_V_per_m2": -0.098, "asymmetry": 0.0}, "Se1": {"Vzz_1e21_V_per_m2": 2.56, "asymmetry": 0.0}, "Se2": {"Vzz_1e21_V_per_m2": -5.23, "asymmetry": 0.0}, "Se3": {"Vzz_1e21_V_per_m2": 4.44, "asymmetry": 0.0}}}, "ground_state": {"method": "r²SCAN+rVV10", "program": "dft", "energy_above_hull_meV_per_atom": 18, "magnetic_order": "none"}, "notes_on_the_results": {"notes": ["By Löwdin's projections, Bi's p orbital along the axis of Vzz holds 0.79 electrons, and the two across it 0.79 each on average. These counts move charge from anions to cations, so they compare only between sites with like neighbours, and to about 0.03 electron. In our tests an imbalance of under 0.2 electron followed the gradient poorly."]}, "run_times": {"this_property": ["r²SCAN+rVV10 single point with electric field gradients (9 atoms, 225 k-points, 800 eV cutoff): 69 s on 4 vCPUs (AMD EPYC).", "r²SCAN+rVV10 single point (9 atoms, 225 k-points): 27 s on 4 vCPUs (AMD EPYC).", "Together these used 6.4 vCPU-minutes."]}}